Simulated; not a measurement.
{"formula": "C12H12N2O2S", "space_group": "P-1", "property": "band gap under pressure", "method": {"name": "r²SCAN+rVV10, from cells of slightly less and more volume with the shape and atoms relaxed, at 0 K", "program": "dft", "known_error": "In our tests of r²SCAN on nine mostly stiff crystals without moments, the gap's dE/d ln V was on average 1.0 eV from the measured one and its dE/dP 7 meV per GPa, though a soft crystal's error per GPa can be many times that."}, "notes": ["Its molecules, chains or layers are only weakly bound to one another, so the modulus, and any slope per GPa, is rough.", "The remaining notes are on the crystal's structure and ground state.", "In a crystal of molecules, the gap in r²SCAN+rVV10 was typically 35 to 45% narrower than by G₀W₀ in our tests."], "caution": "Some of these results are doubtful; see the notes after them.", "structure": {"cell": {"a": 7.189, "b": 8.528, "c": 9.811, "alpha": 103.95, "beta": 91.05, "gamma": 110.19}, "sites": [["C", "2i", 0.0348, 0.1892, 0.3255], ["C", "2i", 0.1575, 0.34, 0.4432], ["C", "2i", 0.1998, 0.296, 0.5643], ["C", "2i", 0.1872, 0.3687, 0.9109], ["C", "2i", 0.2256, 0.5168, 0.4409], ["C", "2i", 0.2934, 0.0241, 0.0551], ["C", "2i", 0.3371, 0.3504, 0.8072], ["C", "2i", 0.3395, 0.6393, 0.5697], ["C", "2i", 0.3825, 0.585, 0.6876], ["C", "2i", 0.4292, 0.1398, 0.184], ["C", "2i", 0.4691, 0.071, 0.2933], ["C", "2i", 0.4159, 0.8189, 0.5852], ["H", "2i", 0.0388, 0.3504, 0.2178], ["H", "2i", 0.0364, 0.284, 0.8641], ["H", "2i", 0.142, 0.1617, 0.5673], ["H", "2i", 0.1397, 0.0118, 0.0731], ["H", "2i", 0.2229, 0.3317, 1.0042], ["H", "2i", 0.1931, 0.5022, 0.9443], ["H", "2i", 0.3201, 0.2149, 0.7672], ["H", "2i", 0.2984, 0.8941, 0.0309], ["H", "2i", 0.3273, 0.0761, 0.9637], ["H", "2i", 0.4062, 0.9323, 0.2804], ["H", "2i", 0.4893, 0.4258, 0.855], ["H", "2i", 0.3802, 0.8659, 0.4987], ["O", "2i", 0.0196, 0.7797, 0.7917], ["O", "2i", 0.0153, 0.9595, 0.6648], ["N", "2i", 0.3075, 0.4101, 0.6816], ["N", "2i", 0.5057, 0.3086, 0.1934], ["S", "2i", 0.1815, 0.5879, 0.3008]], "relaxed_in": "r²SCAN+rVV10", "starting_structure": "a measured one from the Crystallography Open Database"}, "values": {"gap_slope_with_pressure_meV_per_GPa": -34.7, "gap_slope_with_log_volume_eV": 0.37, "least_direct_gap_slope_with_log_volume_eV": 0.45, "hydrostatic_bulk_modulus_GPa": 10.6}, "ground_state": {"method": "r²SCAN+rVV10", "program": "dft", "energy_above_hull_meV_per_atom": 172, "band_gap_eV": 2.12, "magnetic_order": "none"}, "notes_on_the_results": {"notes": ["With 2% less and more volume (steps of 0.02 in ln V), and the shape and atoms relaxed, the pressure changes by +0.23 and −0.20 GPa, which is a bulk modulus of 10.6 GPa. Each 1% of volume changes a by 0.40%, b by 0.69% and c by 0.20%, and the angles too.", "The r²SCAN+rVV10 gap changes by −6 meV when squeezed and by +9 meV when stretched, so dE/d ln V is 0.37 eV and dE/dP is −34.7 meV per GPa.", "The least direct gap changes by −9 meV when squeezed and by +9 meV when stretched, so its dE/d ln V is 0.45 eV and its dE/dP is −42.4 meV per GPa.", "A slope of under 1 eV in the volume is within the method's error, so even its sign is unsure.", "The remaining notes are on the crystal's structure and ground state.", "The crystal's relaxation moved far from the starting structure.", "Its volume ends 8% smaller than in the measured structure from which it began. The calculation leaves out thermal and zero-point expansion."]}, "run_times": {"this_property": ["r²SCAN+rVV10 relaxation in a fixed cell, 11 runs (58 atoms, 72 k-points): from 29 s (1 step) to 3.5 min (10 steps) on 16 vCPUs (Intel Xeon), summing to 22 min.", "r²SCAN+rVV10 single point with band energies, 3 runs (58 atoms, 24 k-points, bands at 55 k-points): 20 to 41 s each on 16 vCPUs (Intel Xeon), summing to 87 s.", "Together these used 6.3 vCPU-hours."]}}